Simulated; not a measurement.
{"formula": "LaPtP", "space_group": "I4_1md", "property": "band gap", "method": {"name": "HSE06, without phonons or spin–orbit coupling, but for the values that name the coupling", "program": "dft", "known_error": "In our tests HSE06 closed several narrow gaps, of up to 0.3 eV, and an optical one of 0.75 eV. A zero can also be false where the real crystal has a lower symmetry."}, "values": {"band_gap_eV": 0.0, "band_gap_with_spin_orbit_eV": 0.0}, "structure": {"cell": {"a": 4.18, "c": 14.571}, "sites": [["La", "4a", 0, 0, 0], ["Pt", "4a", 0, 0, 0.4143], ["P", "4a", 0, 0, 0.5828]], "relaxed_in": "r²SCAN", "starting_structure": "a calculated one from the Alexandria database"}, "ground_state": {"method": "r²SCAN", "program": "dft", "energy_above_hull_meV_per_atom": 0, "band_gap_eV": 0.0, "band_gap_with_spin_orbit_eV": 0.0, "magnetic_order": "none"}, "notes_on_the_results": {"notes": ["When HSE06 is made self-consistent with spin–orbit coupling, there is still no gap."]}, "run_times": {"this_property": ["HSE06 single point with band energies (6 atoms, 147 k-points, bands at 8 k-points): 25 s on 16 vCPUs (AMD EPYC).", "r²SCAN+SOC single point with band energies (6 atoms, 243 k-points, with a search for the band edges over many further k-points): 17 s on 16 vCPUs (AMD EPYC).", "HSE06+SOC single point with band energies (6 atoms, 147 k-points, bands at 5 k-points): 2.0 min on 16 vCPUs (AMD EPYC).", "Together these used 44 vCPU-minutes."]}}